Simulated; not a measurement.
{"formula": "LaAu3Al4", "space_group": "P4/mmm", "property": "plasma frequency and Fermi velocity", "method": {"name": "r²SCAN", "program": "The DFT code and BoltzTraP2 26.3.1", "known_error": "In our tests on 28 metals, its plasma frequencies missed the measured ones by 13% in the median and were mostly too high, most of all in the magnets Fe and FeSn, at 1.7 and 2.6 times the measured."}, "notes": ["BoltzTraP2 interpolated the bands from 312 irreducible k-points. The sums over the Fermi surface are at 300 K, without spin–orbit coupling. The plasma frequency is Drude's, unscreened. All electrons are taken to have one mean free path λ, which isn't calculated. Correlations that make electrons heavier are left out."], "structure": {"cell": {"a": 4.286, "c": 8.665}, "sites": [["La", "1a", 0, 0, 0], ["Au", "1b", 0, 0, 0.5], ["Au", "2h", 0.5, 0.5, 0.1613], ["Al", "4i", 0, 0.5, 0.3287]], "relaxed_in": "r²SCAN", "starting_structure": "a calculated one from the Alexandria database"}, "values": {"plasma_frequency_eV": 5.56, "rms_fermi_velocity_1e5_m_per_s": 7.26, "resistivity_times_mean_free_path_1e-16_ohm_m2": 12.6, "lowest_plasma_frequency_eV": 3.72, "highest_plasma_frequency_eV": 6.28, "resistivity_times_mean_free_path_along_best_axis_1e-16_ohm_m2": 10.0, "resistivity_times_mean_free_path_along_worst_axis_1e-16_ohm_m2": 26.2}, "ground_state": {"method": "r²SCAN", "program": "dft", "energy_above_hull_meV_per_atom": 1, "magnetic_order": "none"}, "notes_on_the_results": {"notes": ["The plasma frequency is 6.28 eV in the ab plane and 3.72 along c, with a root mean square of 5.56. On their own k-mesh, these sums have 0.45 states per eV and atom at the Fermi level.", "The resistivity times λ is 10.0 × 10⁻¹⁶ Ω m² in the ab plane and 26.2 along c, with a harmonic mean of 12.6."]}, "run_times": {"this_property": ["r²SCAN single point with band energies, 2 runs (8 atoms, 294 k-points): 12 s (bands at 60 k-points) and 14 s (bands at 126 k-points) on 4 vCPUs (AMD EPYC).", "r²SCAN single point with band energies, 3 runs (8 atoms, 294 k-points): from 7 s (bands at 312 k-points) to 10 s (bands at 320 k-points) on 16 vCPUs (AMD EPYC), summing to 26 s.", "BoltzTraP2, band interpolation and Boltzmann transport, 3 runs (8 atoms, 5 bands): from 9 s (60 irreducible k-points) to 11 s (312 irreducible k-points) on 4 vCPUs (Intel Xeon), summing to 30 s.", "Together these used 11 vCPU-minutes."]}}